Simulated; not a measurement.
{"formula": "CaLa4Y15", "space_group": "P4/mmm", "property": "altermagnetism and spin splitting", "method": {"name": "r²SCAN", "program": "dft", "known_error": "Its classing of a given order agreed with a second analysis for all 137 antiferromagnets in our tests, so it is as sure as the calculated order and structure."}, "notes": ["The remaining notes are on the crystal's structure and ground state.", "r²SCAN can give a metal moments that are too large, or that the real one lacks, and can choose the wrong order."], "caution": "The crystal's structure or ground state is in some doubt; see the notes after the results.", "structure": {"cell": {"a": 5.174, "c": 26.13}, "sites": [["Ca", "1a", 0, 0, 0], ["La", "2g", 0, 0, 0.2022], ["La", "2g", 0, 0, 0.4003], ["Y", "1c", 0.5, 0.5, 0], ["Y", "2e", 0, 0.5, 0.5], ["Y", "2h", 0.5, 0.5, 0.2009], ["Y", "2h", 0.5, 0.5, 0.4], ["Y", "4i", 0, 0.5, 0.1038], ["Y", "4i", 0, 0.5, 0.3011]], "relaxed_in": "r²SCAN", "starting_structure": "a calculated one from the Alexandria database"}, "values": {"is_altermagnet": false, "largest_spin_moment_within_a_sphere_μB": 0.72}, "ground_state": {"method": "r²SCAN", "program": "dft", "energy_above_hull_meV_per_atom": 56, "magnetic_order": "antiferromagnetic"}, "notes_on_the_results": {"notes": ["In the calculated order, spins are opposed in all of the Y1–Y1 pairs at 5.17 Å and in none at 7.32 Å. An element's sites are numbered as they come in the structure. The real crystal's pattern can be another.", "It isn't an altermagnet, since a translation takes one spin's atoms to the other's, which makes the two spins' bands the same at every k-point. None of the orders that were searched is one.", "The remaining notes are on the crystal's structure and ground state.", "In its magnetic order, a distortion strains the crystal by up to 0.2% and shifts atoms by up to 0.02 Å, which is averaged out in the structure that is given."]}}